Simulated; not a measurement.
{"material": "amorphous Hf₇₆La₁₆Si₈ oxynitride with 44% N", "family": "amorphous high-κ oxides", "design": {"base": "Hf", "second": "Si", "second_percent": 8, "third": "La", "third_percent": 16, "fourth": null, "fourth_percent": 0, "nitrogen": 44}, "nominal_atomic_percent": {"Hf": 29.53, "La": 6.22, "N": 26.9, "O": 34.24, "Si": 3.11}, "method": "The learned potential PET-MAD-S 1.6 cooled 6 melts of about 100 atoms (starting temperature 4300 to 4500 K) at 94 to 99 K/ps, with its pressure corrected to DFT's, to 45% of their starting temperature, and then to 300 K in a few ps. r²SCAN+rVV10 then relaxed each glass's atoms and volume at 0 K. Springs kept the hot anions from pairing. So fast a quench leaves more disorder than a real glass has, and the composition may really crystallise or unmix. VASP then calculated the cells in r²SCAN+rVV10 at one k-point, without spin. A cell counts as relaxed if no force is over 0.15 eV/Å. A learned potential proposes how the ions follow a strain or a field, and directions in which it slides are pinned. That can leave one cell's modulus a fifth too high. The moduli are Voigt's averages, an upper bound. Neighbours are counted within 1.32 times the cation's usual distance to its three nearest anions, and their means are over the cations. The mean bond length averages each kind of bond's median. The formation energy is from the elements' crystals and molecules, whose runs had their own cutoff and k-meshes, with no correction. The electrons' responses are plain r²SCAN's. The spectrum is of independent electrons on a finer mesh, with the empty bands raised by HSE06's shift. Tauc's line is fitted where α is 30,000 to 200,000 per cm, and no gap is given where it ends well below the cells' lowest transitions. The index is at 633 nm, from ε∞ in a finite field, with that spectrum's dispersion.", "check_against_measurements": {"summary": "Against measurements on dense films and bulk glasses of oxides and oxynitrides, this method's mean error, and its root-mean-square error in a change, were: density 1% low and 5% (45 cases); Young's modulus 18% low and 21% (29 cases); index 1% high and 3% (34 cases); dielectric constant κ 3% low and 37% (76 cases); Tauc gap 13% low and 23% (31 cases, and 1 with no value). Over amorphous materials of all sorts, they were 1% high and 2% for 50 bond lengths, and 1% high and 13% for 53 coordination numbers. No formation energy or thermal conductivity was compared.", "properties": {"density": {"bar": "met", "least_change_taken_as_resolved": "12%"}, "Young's modulus": {"bar": "missed, with an error in a change of 21% (23% among films), against a bar of 11% and 64% for predicting no change", "least_change_taken_as_resolved": "26%"}, "refractive index": {"bar": "missed, with an error in a change of 4.1% among films, against a bar of 3.5% and 19% for predicting no change", "least_change_taken_as_resolved": "7%"}, "dielectric constant κ": {"bar": "missed, with an error in a change of 37% (45% among films), against a bar of 15% and 90% for predicting no change", "least_change_taken_as_resolved": "57%"}, "Tauc gap": {"bar": "missed, with an error in a change of 23%, against a bar of 9% and 39% for predicting no change", "least_change_taken_as_resolved": "26%"}, "mean bond length": {"bar": "missed, with an error in a change of 2.7% among films, against a bar of 2% and 22% for predicting no change", "least_change_taken_as_resolved": "4%"}, "mean coordination number": {"bar": "missed, with an error in a change of 13% (15% among films), against a bar of 10% and 69% for predicting no change", "least_change_taken_as_resolved": "17%"}}}, "density_g_per_cm3": {"mean": 8.64, "standard_error": 0.068, "cells": 6}, "youngs_modulus_gpa": {"mean": 135.471, "standard_error": 5.952, "cells": 6}, "refractive_index": {"mean": 2.338, "standard_error": 0.02, "cells": 4}, "static_dielectric_constant": {"mean": 21.689, "standard_error": 1.623, "cells": 4}, "tauc_gap_ev": {"mean": 3.528, "standard_error": 0.058, "cells": 4}, "mean_coordination": {"mean": 5.76, "standard_error": 0.038, "cells": 6}, "mean_bond_length_angstrom": {"mean": 2.179, "standard_error": 0.005, "cells": 6}, "formation_energy_ev_per_atom": {"mean": -2.756, "standard_error": 0.014, "cells": 6}, "reuss_lower_bound_on_youngs_modulus_gpa": 126.844, "neighbours": {"Hf": {"N": {"number": 2.831, "median_distance_angstrom": 2.126}, "O": {"number": 2.881, "median_distance_angstrom": 2.124}}, "La": {"N": {"number": 2.324, "median_distance_angstrom": 2.62}, "O": {"number": 4.568, "median_distance_angstrom": 2.5}}, "N": {"Hf": {"number": 3.112, "median_distance_angstrom": 2.126}, "La": {"number": 0.534, "median_distance_angstrom": 2.62}, "Si": {"number": 0.273, "median_distance_angstrom": 1.716}}, "O": {"Hf": {"number": 2.476, "median_distance_angstrom": 2.124}, "La": {"number": 0.82, "median_distance_angstrom": 2.5}, "Si": {"number": 0.155, "median_distance_angstrom": 1.661}}, "Si": {"N": {"number": 2.316, "median_distance_angstrom": 1.716}, "O": {"number": 1.684, "median_distance_angstrom": 1.661}}}, "spectrum": {"note": "Near and below the gap it includes the defect states that so fast a quench leaves.", "photon_energy_ev": [2.5, 3.0, 3.5, 4.0, 4.5, 5.0, 5.5, 6.0, 6.5], "epsilon_2": [0.0, 0.0, 0.013, 0.507, 1.745, 3.026, 4.166, 4.809, 5.263]}, "notes_on_the_results": {"remarks": ["HSE06's highest filled and lowest empty levels at Γ, which may be a defect's, lie 3.49, 3.66, 3.81, 3.84 eV apart in the cells. It puts the six levels on each side of the gap 0.82 eV further apart, on average, than r²SCAN does.", "Tauc's line is fitted to the cells' mean r²SCAN spectrum of independent electrons, raised by that much, where α is 30,000 to 200,000 cm⁻¹. α first reaches 10,000 cm⁻¹ at 3.75 eV and 100,000 cm⁻¹ at 4.40 eV.", "The cells' own indices are 2.352, 2.385, 2.294, 2.320, and those cells' mean density is 8.664 g/cm³."]}, "run_times": ["melt and quench on the learned potential PET-MAD-S 1.6 (with VASP's single points, to correct its pressure), 6 runs (98 to 103 atoms): 5,101 to 5,627 s each on 4 vCPUs (AMD EPYC).", "r²SCAN+rVV10 relaxation in VASP, 6 runs (98 to 103 atoms): 664 to 6,885 s each on 16 vCPUs (AMD EPYC, Intel Xeon).", "r²SCAN response to a field in VASP, 4 runs (98 to 103 atoms): 3,348 to 4,121 s each on 16 vCPUs (AMD EPYC).", "r²SCAN+rVV10 force constants in VASP, 4 runs (98 to 103 atoms): 1,152 to 1,550 s each on 16 vCPUs (AMD EPYC, Intel Xeon).", "r²SCAN+rVV10 elastic constants in VASP, 6 runs (98 to 103 atoms): 1,055 to 4,278 s each on 16 vCPUs (AMD EPYC, Intel Xeon).", "HSE06 levels in VASP, 4 runs (98 to 103 atoms): 306 to 501 s each on 16 vCPUs (AMD EPYC).", "r²SCAN optical spectrum in VASP, 4 runs (98 to 103 atoms): 855 to 1,256 s each on 16 vCPUs (AMD EPYC)."]}